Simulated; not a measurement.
{"formula": "ScZn2Ga3", "space_group": "Cmmm", "property": "plasma frequency and Fermi velocity", "method": {"name": "r²SCAN", "program": "The DFT code and BoltzTraP2 26.3.1", "known_error": "In our tests on 28 metals, its plasma frequencies missed the measured ones by 13% in the median and were mostly too high, most of all in the magnets Fe and FeSn, at 1.7 and 2.6 times the measured."}, "notes": ["BoltzTraP2 interpolated the bands from 342 irreducible k-points. The sums over the Fermi surface are at 300 K, without spin–orbit coupling. The plasma frequency is Drude's, unscreened. All electrons are taken to have one mean free path λ, which isn't calculated. Correlations that make electrons heavier are left out."], "values": {"plasma_frequency_eV": 6.51, "rms_fermi_velocity_1e5_m_per_s": 9.51, "resistivity_times_mean_free_path_1e-16_ohm_m2": 11.7, "lowest_plasma_frequency_eV": 5.96, "highest_plasma_frequency_eV": 6.89, "resistivity_times_mean_free_path_along_best_axis_1e-16_ohm_m2": 10.7, "resistivity_times_mean_free_path_along_worst_axis_1e-16_ohm_m2": 13.3}, "structure": {"cell": {"a": 4.002, "b": 12.244, "c": 3.983}, "sites": [["Sc", "2a", 0, 0, 0], ["Zn", "4i", 0, 0.3242, 0], ["Ga", "2c", 0.5, 0, 0.5], ["Ga", "4j", 0, 0.1704, 0.5]], "relaxed_in": "r²SCAN", "starting_structure": "a calculated one from the Alexandria database"}, "ground_state": {"method": "r²SCAN", "program": "dft", "energy_above_hull_meV_per_atom": 60, "magnetic_order": "none"}, "notes_on_the_results": {"notes": ["The plasma frequency is 6.89 eV along a, 6.64 along c and 5.96 along b, with a root mean square of 6.51. On their own k-mesh, these sums have 0.29 states per eV and atom at the Fermi level.", "The resistivity times λ is 10.7 × 10⁻¹⁶ Ω m² along c, 11.4 along a and 13.3 along b, with a harmonic mean of 11.7."]}, "run_times": {"this_property": ["r²SCAN single point with band energies (6 atoms, 480 k-points, bands at 136 k-points): 12 s on 4 vCPUs (AMD EPYC).", "r²SCAN single point with band energies, 2 runs (6 atoms, 480 k-points): 8 s (bands at 342 k-points) and 8 s (bands at 320 k-points) on 16 vCPUs (AMD EPYC).", "BoltzTraP2, band interpolation and Boltzmann transport, 2 runs (6 atoms, 4 bands): 10 s (342 irreducible k-points) and 11 s (136 irreducible k-points) on 4 vCPUs (Intel Xeon).", "Together these used 6.5 vCPU-minutes."]}}